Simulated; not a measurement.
{"formula": "Cs2Li14Pb3O14", "space_group": "Immm", "property": "dielectric response", "method": {"name": "r²SCAN perturbation theory, at 0 K", "program": "dft", "known_error": "In our tests of r²SCAN on salts of Pb or Bi, without spin–orbit coupling, the static permittivity was typically 17% from the measured one and up to 68% (12 crystals), and no electronic permittivity under 10 was compared with a measurement."}, "notes": ["The indices and the reflectance, at normal incidence, hold well below the gap and above the vibrations, and the polarisability is by Clausius and Mossotti's relation. A single permittivity is a mean over directions, and the single index and the reflectance follow from the mean electronic permittivity. The principal indices are listed lowest first, and the birefringence is their spread.", "Tensors have x along a and y in the plane of a and b, and a Born tensor is that of the atom at its site's listed position, with a row for each direction of the field. An element's sites are numbered in the structure's order.", "The listed frequencies are harmonic, at Γ and transverse, with each degenerate set given once. Stability away from Γ wasn't calculated.", "The remaining notes are on the crystal's structure and ground state.", "The gap in r²SCAN is typically 20 to 30% too narrow, by our tests."], "structure": {"cell": {"a": 7.323, "b": 7.994, "c": 12.95}, "sites": [["Cs", "4e", 0.2665, 0, 0], ["Li", "4g", 0, 0.3432, 0], ["Li", "8l", 0, 0.3543, 0.2683], ["Li", "16o", 0.2273, 0.3451, 0.1352], ["Pb", "2c", 0.5, 0.5, 0], ["Pb", "4i", 0, 0, 0.2298], ["O", "4f", 0.2056, 0.5, 0], ["O", "8l", 0, 0.1847, 0.3722], ["O", "8l", 0, 0.2208, 0.1318], ["O", "8m", 0.2908, 0, 0.2506]], "relaxed_in": "r²SCAN", "starting_structure": "a calculated one from the Materials Cloud three-dimensional crystals database, as copied in the data set Massive Atomic Diversity"}, "values": {"static_permittivity": 10.6, "electronic_permittivity": 3.62, "ionic_permittivity": 7.02, "refractive_index": 1.9, "principal_refractive_indices": [1.862, 1.91, 1.934], "birefringence": 0.073, "reflectance_below_the_gap": 0.097, "electronic_polarisability_Å3_per_formula_unit": 42.2, "static_permittivity_tensor": [[8.38, 0, 0], [0, 9.63, 0], [0, 0, 13.9]], "electronic_permittivity_tensor": [[3.65, 0, 0], [0, 3.47, 0], [0, 0, 3.74]], "born_charges_e": [{"site": "Cs", "mean": 1.33, "tensor": [[1.23, 0, 0], [0, 1.23, 0], [0, 0, 1.54]]}, {"site": "Li1", "mean": 1.17, "tensor": [[1.16, 0, 0], [0, 1.14, 0], [0, 0, 1.21]]}, {"site": "Li2", "mean": 1.08, "tensor": [[1.19, 0, 0], [0, 1.19, -0.04], [0, -0.12, 0.85]]}, {"site": "Li3", "mean": 0.97, "tensor": [[0.96, 0.26, 0.01], [0.34, 1.0, -0.01], [-0.13, -0.04, 0.94]]}, {"site": "Pb1", "mean": 3.58, "tensor": [[3.42, 0, 0], [0, 2.71, 0], [0, 0, 4.62]]}, {"site": "Pb2", "mean": 3.55, "tensor": [[3.36, 0, 0], [0, 3.1, 0], [0, 0, 4.2]]}, {"site": "O1", "mean": -2.0, "tensor": [[-2.4, 0, 0], [0, -1.72, 0], [0, 0, -1.89]]}, {"site": "O2", "mean": -2.01, "tensor": [[-1.5, 0, 0], [0, -1.96, 0.08], [0, 0.06, -2.56]]}, {"site": "O3", "mean": -2.01, "tensor": [[-1.73, 0, 0], [0, -2.13, 0.3], [0, 0.39, -2.17]]}, {"site": "O4", "mean": -1.92, "tensor": [[-2.41, 0, 0], [0, -1.66, 0], [0.22, 0, -1.7]]}], "infrared_active_frequencies_cm-1": [62, 70, 91, 96, 121, 148, 183, 198, 232, 233, 234, 250, 265, 275, 296, 310, 321, 325, 338, 362, 384, 392, 410, 424, 431, 454, 463, 472, 477, 494, 505, 506, 507, 520, 534, 545, 547, 558, 599, 614, 664], "permittivity_that_each_adds": [0.3, 0.4, 0.32, 0.0, 0.0, 0.03, 1.53, 0.0, 0.05, 0.1, 0.55, 0.04, 0.32, 0.03, 0.01, 0.46, 0.0, 0.05, 0.08, 0.2, 0.35, 0.23, 0.05, 0.02, 0.05, 0.54, 0.0, 0.18, 0.01, 0.02, 0.32, 0.0, 0.1, 0.23, 0.35, 0.01, 0.06, 0.05, 0.0, 0.0, 0.0], "other_optical_frequencies_cm-1": [50, 69, 96, 108, 112, 128, 131, 166, 208, 215, 227, 232, 235, 240, 240, 256, 265, 292, 298, 299, 300, 310, 317, 324, 345, 349, 362, 365, 381, 402, 416, 417, 428, 437, 442, 448, 457, 458, 470, 492, 495, 505, 507, 510, 516, 517, 536, 541, 552, 558, 560, 577, 579, 601, 648], "highest_polar_longitudinal_frequency_cm-1": 679}, "ground_state": {"method": "r²SCAN", "program": "dft", "energy_above_hull_meV_per_atom": 0, "magnetic_order": "none"}, "notes_on_the_results": {"notes": ["Of the 7.02 that the ions add to the mean permittivity, 1.53 comes from the vibration at 183 cm⁻¹ (kinetic energy 54% O, 32% Pb and 15% Li). The lowest vibration that adds 0.1 or more is at 62 cm⁻¹ (77% Cs and 16% Pb), and adds 0.30. The polar vibrations' mean frequency, weighted by what each adds and taken over inverse squares, is 158 cm⁻¹.", "The lowest optical vibration's kinetic energy is 96% Cs, and the highest one's 77% Li and 23% O.", "The structure's symmetry forbids piezoelectricity."]}, "run_times": {"this_property": ["r²SCAN DFPT Γ-point phonons, permittivity and Born charges with their ground state (33 atoms, 48 k-points, further k-points of its own for the field's response): 73 s on 16 vCPUs (Intel Xeon)."]}}